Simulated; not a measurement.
{"property": "nucleation of a metal on a surface: a small cluster, flat against heaped", "metal": "Cu", "atoms": 6, "substrate": "bare monoclinic WO₃(001)", "series": ["Cu clusters on bare monoclinic WO₃(001), by the number of atoms", "Clusters of 6 atoms on bare monoclinic WO₃(001), by the metal", "Clusters of 6 Cu atoms, by the substrate"], "slab": "The slab was cut from the bulk crystal, with 4 layers of octahedra, of which the lowest 2 are held. Half of the outer W keep their upright O. Its back is bare and relaxed. Its cell has 128 atoms. The crystal's relaxed lattice is up to 2.5% from the measured one (Acta Cryst. B 25, 1420), and the slab's W planes lie 3 to 4% further apart than in that relaxed crystal. A metal can give electrons to this oxide's low empty band. Its energies would then depend more on the cell, the k-mesh and any self-trapping, which weren't tested here.", "method": "Plane-wave PAW DFT, with a dipole correction, a 2×2 k-mesh and 0.03 eV of Gaussian smearing, from which the energies are extrapolated to none. r²SCAN+rVV10 (cutoff 570 eV) chose the structures. PBEsol (510 eV) and rev-vdW-DF2 (510 eV) relaxed those again wherever they give a value, with no wider search. All are on r²SCAN+rVV10's lattice. HSE06+D3(BJ) (510 eV) gives single points on r²SCAN+rVV10's structures. In the DFT code each final energy had a search for lower electronic states with collinear spins, which doesn't try every magnetic order. There is no spin–orbit, zero-point or thermal term, and no vibrations were calculated. The free atom is in each method's lowest state, which needn't be the real atom's.", "search": "The learned potentials PET-MAD-S v1.6.0 and PET-OMat-S v1.0.0 (with D3) and a third one relaxed 598 random, grown and altered starts, some of them as deep as the lone adatom, and any that split or came within 4.3 Å of its periodic image was dropped. r²SCAN+rVV10 at 450 eV on a 1×1 k-mesh shifted off Γ began to relax 33 of their low structures, and went on with 12, of which 3 had the full settings. A potential also chose some of the relaxations' steps, but every structure here ends on DFT's own forces (at most 0.06 eV/Å, or 0.08 in the other relaxed methods).", "definitions": "A cluster is heaped if an atom sits on top of others, or stands over 1.2 Å above one and clearly further from the slab, so an upright one counts. Any other is called flat, and can be tilted, puckered or even three-dimensional. Either may be a saddle. One under which a bond of the slab has parted counts apart, as reacted. Reactions, alloying and defects weren't searched for. But for their difference, the energies are of the lower of flat and heaped, and a positive binding is a gain.", "known_errors": "This method missed our own marks against measurements. In r²SCAN+rVV10, dimers' binding on metals had a median error of 47% (0.09 eV; always guessing the measured median gives 34%), too strong in 6 of 14, with the right sign in 10 of 11 changes over 0.1 eV. Lone atoms' binding, nearly all on metals, had a median error of 26% (0.53 eV; always guessing the measured median gives 15%), too strong in 21 of 26, with the right sign in 48 of 62 changes over 0.1 eV. Whether the flat cluster of six is the lower gave the observed wetting in 50 of 59 pairs, and wrongly said 'wets' in 9 and 'does not wet' in 0, while guessing that metals alone are wetted gets 50. No nitride, silica or passivated face was among these. A search of twice the effort from another seed, on 25 random pairs of this sort, ended over 0.1 eV lower for 8 of 129 structures and as much higher for 1 (by at most 1.2 eV, or 11% of that one's binding against free atoms). It found 6 forms that the first hadn't, and missed 3. With a denser mesh (and a metal one layer thicker) or a wider sheet, the binding per atom of 12 clusters of four against free atoms moved by at most 0.09 eV (2%). Heaped less flat moved by at most 0.11 eV (10% of its mean size), but for one case whose new search missed the lowest heap, by 2.0 eV.", "doubts": ["Some of these results are doubtful; see the notes after them."], "note": "Its flat form's atoms differ in height by 0.8 Å, so that form isn't a level layer.", "energies_eV": {"heaped less flat, for the whole cluster (positive if flat is lower)": {"r²SCAN+rVV10": -0.71, "PBEsol": -0.87, "rev-vdW-DF2": -0.68, "HSE06+D3(BJ)": -0.85}, "binding per atom, against lone adatoms": {"r²SCAN+rVV10": -0.3, "PBEsol": -0.36, "rev-vdW-DF2": -0.35, "HSE06+D3(BJ)": -0.12}, "binding of the last atom, against a lone adatom": {"r²SCAN+rVV10": 0.19, "PBEsol": 0.16, "rev-vdW-DF2": 0.16}, "energy per atom over the bulk metal": {"r²SCAN+rVV10": 0.94, "PBEsol": 0.9, "rev-vdW-DF2": 0.81}, "binding per atom, against free atoms": {"r²SCAN+rVV10": 3.2, "PBEsol": 3.17, "rev-vdW-DF2": 2.79, "HSE06+D3(BJ)": 2.55}, "binding against two clusters, of 4 and 2 atoms": {"r²SCAN+rVV10": 0.33, "PBEsol": 0.29, "rev-vdW-DF2": 0.38, "HSE06+D3(BJ)": 0.63}, "binding against two clusters, of 3 and 3 atoms": {"r²SCAN+rVV10": 0.35, "PBEsol": 0.45, "rev-vdW-DF2": 0.21}}, "agreement_on_the_sign": {"heaped less flat, for the whole cluster (positive if flat is lower)": "all 4 methods agree", "binding per atom, against lone adatoms": "all 4 methods agree"}, "structures_in_r²SCAN+rVV10": {"surface_cell_ang": [[10.42, 0.0], [-0.04, 10.42]], "flat": {"shape": "three-dimensional", "raised_atoms": 0, "distances_between_neighbours_ang": [2.27, 2.28, 2.37, 2.38, 2.43, 2.44, 2.56, 2.57, 2.58], "each_atom's_nearest_in_the_slab_ang": ["O 1.92", "O 1.97", "O 1.88", "O 1.91", "O 1.96", "O 1.93"], "heights_over_the_clean_slab's_highest_atom_but_H_ang": [0.37, 0.05, 0.82, 0.89, 0.08, 0.35], "largest_move_of_a_slab_atom_but_H_ang": 0.68, "bader_charge_e": 1.83, "atoms'_Hirshfeld_moments_muB": [0.0, 0.0, 0.0, 0.0, 0.0, 0.0], "moment_of_the_cell_muB": -0.3, "work_function_eV": 4.68, "binding_within_the_cluster_lifted_off_and_frozen_eV": 10.86, "binding_of_that_frozen_cluster_to_the_slab_eV": 7.62, "distance_to_its_periodic_image_ang": 4.5, "atoms_from_its_middle_ang": ["Cu 3.14 -0.98 -0.05", "Cu -1.67 -0.89 -0.38", "Cu -0.77 1.04 0.40", "Cu 0.76 -1.01 0.46", "Cu 1.70 0.90 -0.35", "Cu -3.16 0.94 -0.08"], "nearest_slab_atoms_ang": ["O -0.24 2.60 -0.51", "O 0.17 -2.58 -0.45", "O 4.60 -2.08 -0.64", "O -4.66 2.01 -0.62", "O 1.59 1.56 -2.19", "O -1.45 -1.43 -2.26", "W -2.52 0.04 -2.93", "W 2.62 0.10 -2.94", "O 1.23 -1.08 -2.42", "O -3.61 1.54 -2.97", "O 3.77 -1.36 -3.01", "O -4.02 -0.95 -2.32", "W 0.15 -2.61 -2.24", "O -1.04 1.19 -2.72", "W -0.02 2.75 -2.27", "W -5.06 2.59 -2.24", "W 5.19 -2.43 -2.27", "O 4.13 1.19 -2.66"]}, "heaped": {"shape": "three-dimensional", "raised_atoms": 1, "distances_between_neighbours_ang": [2.24, 2.29, 2.31, 2.39, 2.42, 2.42, 2.42, 2.43, 2.43, 2.45, 2.45], "each_atom's_nearest_in_the_slab_ang": ["O 3.92", "O 1.89", "O 1.89", "O 1.86", "O 1.99, O 2.18", "O 1.86"], "heights_over_the_clean_slab's_highest_atom_but_H_ang": [2.05, 1.22, 1.22, 0.68, -0.16, 0.68], "largest_move_of_a_slab_atom_but_H_ang": 0.3, "bader_charge_e": 1.7, "atoms'_Hirshfeld_moments_muB": [0.0, 0.0, 0.0, 0.0, 0.0, 0.0], "moment_of_the_cell_muB": -0.2, "work_function_eV": 4.26, "binding_within_the_cluster_lifted_off_and_frozen_eV": 11.64, "binding_of_that_frozen_cluster_to_the_slab_eV": 7.54, "distance_to_its_periodic_image_ang": 6.7, "atoms_from_its_middle_ang": ["Cu 0.06 0.14 1.11", "Cu -1.18 -1.72 0.27", "Cu 1.12 -1.87 0.27", "Cu -1.18 1.72 -0.27", "Cu 0.08 -0.17 -1.11", "Cu 1.10 1.90 -0.27"], "nearest_slab_atoms_ang": ["O -2.43 2.80 -1.11", "O 2.27 3.11 -1.06", "O -2.65 -1.83 -0.91", "O 2.53 -2.13 -0.96", "O 1.16 -0.63 -2.72", "O -1.36 -0.30 -2.73", "W 0.08 0.80 -3.50", "O 1.54 1.89 -3.39", "O -1.08 2.22 -3.40", "W -2.55 -1.82 -2.67", "W 2.65 3.39 -2.75", "O -1.07 -3.02 -2.76", "W -2.57 3.34 -2.79", "W 2.69 -1.88 -2.70"]}}, "states_in_HSE06+D3(BJ)": {"flat": {"moment_of_the_cell_muB": -0.7, "work_function_eV": 4.59}, "heaped": {"moment_of_the_cell_muB": -0.5, "work_function_eV": 4.18}, "clean slab": {"band_edges_from_the_vacuum_on_a_2x2_mesh_through_Gamma_eV": [-9.0, -6.79]}, "D3's_part_of_heaped_less_flat_which_can_jump_with_coordination_eV": 0.14}, "lone_adatom": {"binding_against_the_free_atom_eV": {"r²SCAN+rVV10": 3.5, "PBEsol": 3.54, "rev-vdW-DF2": 3.14, "HSE06+D3(BJ)": 2.67}, "in_r²SCAN+rVV10": {"each_atom's_nearest_in_the_slab_ang": ["O 1.84, O 1.88"], "heights_over_the_clean_slab's_highest_atom_but_H_ang": [0.0], "largest_move_of_a_slab_atom_but_H_ang": 0.69, "bader_charge_e": 0.8, "atoms'_Hirshfeld_moments_muB": [0.0], "moment_of_the_cell_muB": -0.2, "work_function_eV": 5.9}}, "free_atom's_unpaired_electrons": {"r²SCAN+rVV10": 1.0, "PBEsol": 1.0, "rev-vdW-DF2": 1.0, "HSE06+D3(BJ)": 1.0}, "bulk_metal_cohesive_energy_eV": {"r²SCAN+rVV10": 4.14, "PBEsol": 4.08, "rev-vdW-DF2": 3.6}, "clean_slab_in_r²SCAN+rVV10": {"band_edges_from_the_vacuum_on_a_2x2_mesh_through_Gamma_eV": [-8.25, -6.91]}, "other_runs": "Those of the lone adatom, the clean slab and the other references are in this pair's record of two atoms, and each smaller cluster's in its own.", "notes_on_the_results": {"doubts": ["The program questioned the state or energy of the lone adatom in HSE06+D3(BJ) (dispersion_reference_change, excitonic_instability), the flat cluster in HSE06+D3(BJ) (dispersion_reference_change), the heaped cluster in HSE06+D3(BJ) (dispersion_reference_change, excitonic_instability) and the clean slab in HSE06+D3(BJ) (dispersion_reference_change)."]}, "run_times": ["relaxations with a learned potential, and not DFT, 5 runs (134 atoms): 3 to 36 s each on one shared H100.", "search for a cluster's structures on the learned potential PET-MAD-S v1.6.0 (134 atoms): 1,952 s on 8 vCPUs (AMD EPYC).", "search for a cluster's structures on the learned potential PET-OMat-S v1.0.0 (134 atoms): 2,019 s on 8 vCPUs (AMD EPYC).", "r²SCAN+rVV10 points of a first look at a cluster, in the DFT code, 10 runs (134 atoms): 185 to 979 s each on 8 vCPUs (AMD EPYC, AMD EPYC 9755, Intel Xeon).", "r²SCAN+rVV10 points of a first look at a cluster (first steps chosen on PET-MAD-S v1.6.0, corrected to them), in the DFT code, 12 runs (134 atoms): 256 to 662 s each on 8 vCPUs (AMD EPYC, AMD EPYC 9755, Intel Xeon).", "r²SCAN+rVV10 points of a first look at a cluster (first steps chosen on PET-OMat-S v1.0.0, corrected to them), in the DFT code, 11 runs (134 atoms): 219 to 1,184 s each on 8 vCPUs (AMD EPYC, AMD EPYC 9755, Intel Xeon).", "r²SCAN+rVV10 points that relax a cluster (first steps chosen on PET-OMat-S v1.0.0, corrected to them), in the DFT code, 4 runs (134 atoms): 324 to 1,573 s each on 8 vCPUs (AMD EPYC, Intel Xeon).", "r²SCAN+rVV10 points that relax a cluster (first steps chosen on PET-MAD-S v1.6.0, corrected to them), in the DFT code, 6 runs (134 atoms): 125 to 3,427 s each on 8 vCPUs (AMD EPYC, AMD EPYC 9755, Intel Xeon).", "r²SCAN+rVV10 points that relax a cluster, in the DFT code, 2 runs (134 atoms): 306 to 1,246 s each on 8 vCPUs (AMD EPYC 9755).", "r²SCAN+rVV10 points that relax a cluster, with the search for lower states (first steps chosen on PET-MAD-S v1.6.0, corrected to them), in the DFT code, 2 runs (134 atoms): 4,269 to 7,426 s each on 16 vCPUs (Intel Xeon).", "r²SCAN+rVV10 points that relax a cluster, with the search for lower states, in the DFT code, 2 runs (134 atoms): 1,970 to 6,201 s each on 16 vCPUs (AMD EPYC, Intel Xeon).", "search for a cluster's structures at the lone adatom's depth, on the learned potential PET-MAD-S v1.6.0 (134 atoms): 558 s on 16 vCPUs (AMD EPYC).", "search for a cluster's structures at the lone adatom's depth, on the learned potential PET-OMat-S v1.0.0 (134 atoms): 415 s on 16 vCPUs (AMD EPYC).", "PBEsol points that relax a cluster, with the search for lower states, in the DFT code (134 atoms): 2,008 s on 16 vCPUs (Intel Xeon).", "rev-vdW-DF2 points that relax a cluster, with the search for lower states, in the DFT code (134 atoms): 2,108 s on 16 vCPUs (AMD EPYC).", "HSE06+D3(BJ) single point of a cluster on its slab, with the search for lower states, in the DFT code, 2 runs (134 atoms): 150 to 156 s each on one H100.", "r²SCAN+rVV10 single points of a cluster lifted off its slab, with the search for lower states, in the DFT code, 2 runs (6 atoms): 209 to 406 s each on 8 vCPUs (AMD EPYC, Intel Xeon).", "PBEsol points that relax a cluster, with the search for lower states (first steps chosen on PET-MAD-S v1.6.0, corrected to them), in the DFT code (134 atoms): 662 s on 16 vCPUs (AMD EPYC).", "rev-vdW-DF2 points that relax a cluster, with the search for lower states (first steps chosen on PET-MAD-S v1.6.0, corrected to them), in the DFT code (134 atoms): 1,797 s on 16 vCPUs (Intel Xeon)."]}